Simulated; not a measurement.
{"formula": "C22H16CoN14S2", "space_group": "P-1", "property": "electric field gradients and quadrupole couplings", "method": {"name": "r²SCAN+rVV10", "program": "dft", "known_error": "In our tests on 74 crystals, none a known magnet or with a U, 83 quadrupole couplings lay typically 10% from the measured ones, but small ones can be far off, and in four salts with nearly degenerate d orbitals Fe's Mössbauer splittings were mostly 1.6 to 3 times too large."}, "notes": ["The gradients are for atoms at rest. Vzz is the tensor's principal value of largest size. A coupling is the size of eQVzz/h, for the isotope's tabulated quadrupole moment Q (Stone, IAEA, INDC(NDS)-0833, 2021). A site's number counts its element's sites in the structure's order.", "The gradients are those of the magnetic state, whose order, uneven filling of the orbitals or slight distortion can give a site a gradient or an asymmetry that the structure's symmetry forbids. Where it makes a site's atoms differ, the largest is given. An NQR line leaves out the hyperfine field of that order, which would split it.", "Our tests had no ²H, and no ¹⁴N in a molecule. Where water or a CH₃, NH₃ or NH₄ group turns, a measured coupling is an average, and can be far smaller.", "The remaining notes are on the crystal's structure and ground state.", "Without a U, the gap in r²SCAN+rVV10 of a compound with moments on an open d shell can be several times too narrow.", "r²SCAN+rVV10 can choose the wrong magnetic order, or give one to a crystal that really has none."], "caution": "The crystal's structure or ground state is in some doubt; see the notes after the results.", "structure": {"cell": {"a": 6.929, "b": 9.441, "c": 9.761, "alpha": 90.39, "beta": 76.61, "gamma": 67.24}, "sites": [["Co", "1a", 0, 0, 0], ["C", "2i", 0.1004, 0.2203, 0.7786], ["C", "2i", 0.1223, 0.5882, 0.6772], ["C", "2i", 0.1661, 0.6679, 0.5631], ["C", "2i", 0.1953, 0.3649, 0.897], ["C", "2i", 0.1842, 0.4294, 0.6527], ["C", "2i", 0.2094, 0.9897, 0.2621], ["C", "2i", 0.2724, 0.5912, 0.4284], ["C", "2i", 0.2808, 0.3508, 0.5178], ["C", "2i", 0.3266, 0.4332, 0.4069], ["C", "2i", 0.3975, 0.7924, 0.7609], ["C", "2i", 0.4553, 0.4162, 0.1454], ["N", "2i", 0.102, 0.1727, 0.9046], ["N", "2i", 0.1132, 0.0093, 0.1746], ["N", "2i", 0.1637, 0.2639, 0.9798], ["N", "2i", 0.155, 0.3443, 0.7696], ["N", "2i", 0.2981, 0.8146, 0.8956], ["N", "2i", 0.3919, 0.6826, 0.9558], ["N", "2i", 0.4447, 0.3531, 0.2709], ["H", "2i", 0.0384, 0.6493, 0.7824], ["H", "2i", 0.0602, 0.1713, 0.6946], ["H", "2i", 0.1198, 0.7913, 0.5789], ["H", "2i", 0.2473, 0.4536, 0.9218], ["H", "2i", 0.3173, 0.6543, 0.3431], ["H", "2i", 0.3217, 0.2281, 0.4996], ["H", "2i", 0.3592, 0.8741, 0.6846], ["H", "2i", 0.3532, 0.5328, 0.1324], ["S", "2i", 0.3362, 0.9631, 0.387]], "relaxed_in": "r²SCAN+rVV10", "starting_structure": "a measured one from the Crystallography Open Database"}, "values": {"sites": {"Co": {"Vzz_1e21_V_per_m2": 11.8, "asymmetry": 0.42, "Vzz_axis": "at 58° to its shortest bond (to N)", "isotope": "59Co", "quadrupole_coupling_size_MHz": 120, "highest_NQR_line_MHz": 25.2}, "C1": {"Vzz_1e21_V_per_m2": -2.34, "asymmetry": 0.17}, "C2": {"Vzz_1e21_V_per_m2": 2.75, "asymmetry": 0.34}, "C3": {"Vzz_1e21_V_per_m2": 3.38, "asymmetry": 0.13}, "C4": {"Vzz_1e21_V_per_m2": -2.47, "asymmetry": 0.21}, "C5": {"Vzz_1e21_V_per_m2": -3.08, "asymmetry": 0.42}, "C6": {"Vzz_1e21_V_per_m2": -3.11, "asymmetry": 0.13}, "C7": {"Vzz_1e21_V_per_m2": 2.46, "asymmetry": 0.33}, "C8": {"Vzz_1e21_V_per_m2": 2.32, "asymmetry": 0.24}, "C9": {"Vzz_1e21_V_per_m2": -3.08, "asymmetry": 0.42}, "C10": {"Vzz_1e21_V_per_m2": -2.52, "asymmetry": 0.09}, "C11": {"Vzz_1e21_V_per_m2": -2.55, "asymmetry": 0.16}, "N1": {"Vzz_1e21_V_per_m2": -7.2, "asymmetry": 0.71, "isotope": "14N", "quadrupole_coupling_size_MHz": 3.56, "highest_NQR_line_MHz": 3.3}, "N2": {"Vzz_1e21_V_per_m2": -3.06, "asymmetry": 0.01, "isotope": "14N", "quadrupole_coupling_size_MHz": 1.51, "highest_NQR_line_MHz": 1.14}, "N3": {"Vzz_1e21_V_per_m2": -9.47, "asymmetry": 0.44, "isotope": "14N", "quadrupole_coupling_size_MHz": 4.68, "highest_NQR_line_MHz": 4.02}, "N4": {"Vzz_1e21_V_per_m2": -4.9, "asymmetry": 0.18, "isotope": "14N", "quadrupole_coupling_size_MHz": 2.42, "highest_NQR_line_MHz": 1.92}, "N5": {"Vzz_1e21_V_per_m2": -7.26, "asymmetry": 0.73, "isotope": "14N", "quadrupole_coupling_size_MHz": 3.59, "highest_NQR_line_MHz": 3.34}, "N6": {"Vzz_1e21_V_per_m2": -9.33, "asymmetry": 0.44, "isotope": "14N", "quadrupole_coupling_size_MHz": 4.61, "highest_NQR_line_MHz": 3.96}, "N7": {"Vzz_1e21_V_per_m2": -4.84, "asymmetry": 0.17, "isotope": "14N", "quadrupole_coupling_size_MHz": 2.39, "highest_NQR_line_MHz": 1.9}, "H1": {"Vzz_1e21_V_per_m2": 2.64, "asymmetry": 0.07, "isotope": "2H", "quadrupole_coupling_size_MHz": 0.182, "highest_NQR_line_MHz": 0.14}, "H2": {"Vzz_1e21_V_per_m2": 2.85, "asymmetry": 0.08, "isotope": "2H", "quadrupole_coupling_size_MHz": 0.197, "highest_NQR_line_MHz": 0.152}, "H3": {"Vzz_1e21_V_per_m2": 2.83, "asymmetry": 0.04, "isotope": "2H", "quadrupole_coupling_size_MHz": 0.196, "highest_NQR_line_MHz": 0.149}, "H4": {"Vzz_1e21_V_per_m2": 2.89, "asymmetry": 0.1, "isotope": "2H", "quadrupole_coupling_size_MHz": 0.2, "highest_NQR_line_MHz": 0.155}, "H5": {"Vzz_1e21_V_per_m2": 2.83, "asymmetry": 0.07, "isotope": "2H", "quadrupole_coupling_size_MHz": 0.195, "highest_NQR_line_MHz": 0.15}, "H6": {"Vzz_1e21_V_per_m2": 2.75, "asymmetry": 0.1, "isotope": "2H", "quadrupole_coupling_size_MHz": 0.19, "highest_NQR_line_MHz": 0.147}, "H7": {"Vzz_1e21_V_per_m2": 2.89, "asymmetry": 0.1, "isotope": "2H", "quadrupole_coupling_size_MHz": 0.2, "highest_NQR_line_MHz": 0.155}, "H8": {"Vzz_1e21_V_per_m2": 2.72, "asymmetry": 0.09, "isotope": "2H", "quadrupole_coupling_size_MHz": 0.188, "highest_NQR_line_MHz": 0.145}, "S": {"Vzz_1e21_V_per_m2": 21.5, "asymmetry": 0.03, "isotope": "33S", "quadrupole_coupling_size_MHz": 36.0, "highest_NQR_line_MHz": 18.0}}}, "ground_state": {"method": "r²SCAN+rVV10", "program": "dft", "energy_above_hull_meV_per_atom": 266, "magnetic_order": "ferromagnetic", "kind_of_order_is_decided_in_this_method": false}, "notes_on_the_results": {"notes": ["By Löwdin's projections, Co's d orbitals hold 7.24 electrons, and dxy + dx²−y² − (dxz + dyz)/2 − dz² is +0.44, with z along the axis of Vzz. These counts move charge from anions to cations, so they compare only between sites with like neighbours, and to about 0.03 electron. A positive imbalance makes Vzz more positive, but uneven p orbitals, which aren't counted, often outweigh it.", "The remaining notes are on the crystal's structure and ground state.", "Its volume ends 5% smaller than in the measured structure from which it began. The calculation leaves out thermal and zero-point expansion.", "The magnetic order is undecided, since the lowest states are too close to rank with confidence.", "The gap depends on the order: in r²SCAN+rVV10 and on the same k-points, another state, with opposed spins and no net moment, has a gap that is 0.05 eV wider."]}, "run_times": {"this_property": ["r²SCAN+rVV10 single point with electric field gradients (55 atoms, 90 k-points, spin-polarised): 3.4 min on 16 vCPUs (AMD EPYC).", "r²SCAN+rVV10 single point (55 atoms, 90 k-points, spin-polarised): 3.3 min on 16 vCPUs (AMD EPYC).", "Together these used 1.8 vCPU-hours."]}}